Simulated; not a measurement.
{"formula": "YAu3", "space_group": "Fm-3m", "property": "relaxed structure and formation energy", "method": {"name": "r²SCAN", "program": "dft", "known_error": "On alloys and other crystals with few anions or none in our tests, it missed measured formation enthalpies by 0.05 eV per atom and volumes by 1.5% on average. Its competing phases and elements may have used any of our builds. Put on one zero, their energies agreed within 0.13 meV per atom in nine of ten, but about one magnetic run in fifty ended in another state."}, "notes": ["A learned potential took the relaxation's first steps, and DFT finished it. No distortion of lower symmetry was looked for, except any that an order of spins or orbitals brings, so the crystal may be unstable against one.", "The values with spin–orbit coupling rest on a further run, with no atom moved. All the others leave it out.", "The hull is built from a list of measured and predicted phases of these elements, in the same method. Most of those were relaxed by a learned potential and then loosely by DFT, which in a few left the potential's cell as it was.", "In our tests the cohesive energies of 22 transition metals missed by 0.4 eV per atom on average, and a compound carries its elements' errors in proportion.", "The states at the Fermi level are averaged over about 0.1 eV.", "A label such as Au1 counts that element's sites, in the structure's order.", "The formation energy is relative to hcp Y (ferromagnetic in r²SCAN, unlike the real metal; the moments lower that metal by about 40 meV per Y atom) and fcc Au."], "values": {"formation_energy_eV_per_atom": -0.704, "energy_above_hull_meV_per_atom": 55, "cohesive_energy_eV_per_atom": 4.3, "band_gap_eV": 0.0, "states_at_fermi_level_per_eV_per_atom": 0.45, "unenhanced_sommerfeld_coefficient_mJ_per_K2_per_mol_of_atoms": 1.05, "density_g_per_cm3": 14.07, "volume_Å3_per_atom": 20.06, "magnetic_order": "none", "formation_energy_with_spin_orbit_eV_per_atom": -0.701, "band_gap_with_spin_orbit_eV": 0.0, "states_at_fermi_level_with_spin_orbit_per_eV_per_atom": 0.43, "dimensions_of_bonding": 3, "is_polar": false, "nearest_neighbours_Å": {"Au–Au": 2.96, "Y–Au": 2.96}, "neighbours": {"Y": "14 Au (8 at 2.96 and 6 at 3.42 Å)", "Au1": "8 Au at 2.96 Å and 6 Y at 3.42 Å", "Au2": "4 Y at 2.96 Å and 10 Au (4 at 2.96 and 6 at 3.42 Å)"}, "lowest_mixture_of_other_formulas": [{"formula": "YAu4", "space_group": "I4/m", "share_of_atoms": 0.625, "formation_energy_eV_per_atom": -0.62, "structure_is_by_analogy": true}, {"formula": "YAu2", "space_group": "I4/mmm", "share_of_atoms": 0.375, "formation_energy_eV_per_atom": -0.919, "structure_is_from": "the Materials Project"}], "energy_above_that_mixture_meV_per_atom": 28}, "structure": {"cell": {"a": 6.847}, "sites": [["Y", "4a", 0, 0, 0], ["Au", "4b", 0.5, 0.5, 0.5], ["Au", "8c", 0.25, 0.25, 0.25]], "relaxed_in": "r²SCAN", "before_relaxation": {"source": "a guess, made by putting other elements into another crystal's structure, and relaxing or resizing it with learned potentials", "space_group": "Fm-3m", "cell": {"a": 6.862}, "sites": [["Y", "4a", 0, 0, 0], ["Au", "4b", 0.5, 0.5, 0.5], ["Au", "8c", 0.25, 0.25, 0.25]]}}, "notes_on_the_results": {"notes": ["The crystal lies 55 meV per atom above another structure of this formula, one from the Materials Project in space group Pmmn. That structure has a formation energy of −0.759 eV per atom and 19.9 Å³ per atom, and is listed with 8 atoms in its primitive cell. On its own mesh of k-points, that structure's gap is zero in r²SCAN. The Materials Project or the COD lists a sample in that space group.", "The relaxed crystal is itself among the listed phases, one built by analogy with a form of PmAu₃.", "No lower state came from starting with parallel or opposed spins."]}, "run_times": {"relaxation_and_ground_state": ["The learned potential PET-MAD, first guess at the structure, which DFT may not use (4 atoms): 6 s on 4 vCPUs (AMD EPYC).", "r²SCAN single point, 8 runs: from 3 s (4 atoms, 432 k-points, light settings) to 11 s (8 atoms, 216 k-points, spin-polarised, light settings) on 4 vCPUs (Intel Xeon), summing to 45 s.", "r²SCAN relaxation, 2 runs (4 atoms): 9 s (8×8×8 k-mesh, 5 steps) and 9 s (14×14×14 k-mesh, 4 steps) on 4 vCPUs (Intel Xeon).", "r²SCAN single point with band energies (4 atoms, 8×8×8 k-mesh, bands at 108 k-points): 7 s on 4 vCPUs (Intel Xeon).", "r²SCAN single point with density of states (4 atoms, 12×12×12 k-mesh): 9 s on 4 vCPUs (Intel Xeon).", "r²SCAN+SOC single point with density of states (4 atoms, 12×12×12 k-mesh): 9 s on 16 vCPUs (Intel Xeon).", "Together these used 8.1 vCPU-minutes."]}}